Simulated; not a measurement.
{"formula": "AuSbO3", "space_group": "C2/m", "property": "Raman spectrum", "method": {"name": "harmonic modes at Γ, from force constants by perturbation theory in r²SCAN", "program": "The DFT code, with our own scripts for the modes and their symmetries", "known_error": "In our tests on 8 metals, half of 23 measured Raman lines were met within 2.1%, but three were 13 to 15% off."}, "notes": ["Only a few kinds of bond are examined in naming a mode's motion, so it may also stretch others.", "The lines' areas aren't calculated.", "The k-points can move a metal's low modes far: in our tests a denser mesh raised one by half in one metal, and made a large imaginary one real in another.", "The values leave out spin–orbit coupling."], "caution": "Some of these results are doubtful; see the notes after them.", "values": {"lines_allowed_by_symmetry": 15, "strongest_line_cm-1": null, "strongest_line_percent_of_area": null, "strongest_line_efficiency_1e-9_per_cm_per_sr": null, "total_efficiency_1e-9_per_cm_per_sr": null, "lines": [{"frequency_cm-1": 60, "symmetry": "Ag", "kinetic_energy_and_motion": "Au 100%"}, {"frequency_cm-1": 90, "symmetry": "Bg", "kinetic_energy_and_motion": "Au 93%"}, {"frequency_cm-1": 110, "symmetry": "Bg", "kinetic_energy_and_motion": "Au 86%"}, {"frequency_cm-1": 145, "symmetry": "Bg", "kinetic_energy_and_motion": "Sb 89%"}, {"frequency_cm-1": 205, "symmetry": "Ag", "kinetic_energy_and_motion": "O 100%"}, {"frequency_cm-1": 252, "symmetry": "Bg", "kinetic_energy_and_motion": "O 57%, Sb 40%"}, {"frequency_cm-1": 287, "symmetry": "Ag", "kinetic_energy_and_motion": "O 89%"}, {"frequency_cm-1": 311, "symmetry": "Bg", "kinetic_energy_and_motion": "Sb 55%, O 34%"}, {"frequency_cm-1": 321, "symmetry": "Ag", "kinetic_energy_and_motion": "Sb 84%, O 16%"}, {"frequency_cm-1": 513, "symmetry": "Ag", "kinetic_energy_and_motion": "O 100%; stretches Sb–O"}, {"frequency_cm-1": 517, "symmetry": "Bg", "kinetic_energy_and_motion": "O 99%; stretches Sb–O"}, {"frequency_cm-1": 619, "symmetry": "Bg", "kinetic_energy_and_motion": "O 95%; stretches Sb–O"}, {"frequency_cm-1": 658, "symmetry": "Ag", "kinetic_energy_and_motion": "O 96%; stretches Sb–O"}, {"frequency_cm-1": 702, "symmetry": "Bg", "kinetic_energy_and_motion": "O 97%; stretches Au–O and Sb–O"}, {"frequency_cm-1": 702, "symmetry": "Ag", "kinetic_energy_and_motion": "O 99%; stretches Au–O and Sb–O"}], "optical_modes_by_where_symmetry_allows_them": {"Raman": "7Ag + 8Bg", "infrared": "5Au + 7Bu"}}, "structure": {"cell": {"a": 5.394, "b": 9.218, "c": 6.471, "beta": 105.76}, "sites": [["Au", "4g", 0, 0.1813, 0], ["Sb", "4h", 0, 0.34, 0.5], ["O", "4i", 0.4458, 0, 0.6832], ["O", "8j", 0.1294, 0.1893, 0.329]], "relaxed_in": "r²SCAN", "starting_structure": "a calculated one from the Open Quantum Materials Database"}, "ground_state": {"method": "r²SCAN", "program": "dft", "energy_above_hull_meV_per_atom": 40, "magnetic_order": "none"}, "notes_on_the_results": {"notes": ["In r²SCAN the crystal has no gap, so any laser would be in resonance.", "A separate calculation of its harmonic spectrum, by frozen waves, found no imaginary mode at its own wavevectors.", "The remaining notes are on the crystal's structure and ground state.", "The ground state's bands, in r²SCAN, touch or overlap only slightly, and that functional can close a real gap."]}, "run_times": {"this_property": ["r²SCAN DFPT Γ-point phonons with their ground state (10 atoms, 567 k-points): 33 min on 16 vCPUs (Intel Xeon)."]}}